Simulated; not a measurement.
{"formula": "YCuSn", "space_group": "P6_3mc", "property": "relaxed structure and formation energy", "method": {"name": "r²SCAN", "program": "dft", "known_error": "On alloys and other crystals with few anions or none in our tests, it missed measured formation enthalpies by 0.05 eV per atom and volumes by 1.5% on average. Its competing phases and elements may have used one too. Put on one zero, their energies agreed within 0.13 meV per atom in nine of ten, but about one magnetic run in fifty ended in another state."}, "notes": ["A learned potential took the relaxation's first steps, and DFT finished it. No distortion of lower symmetry was looked for, except any that an order of spins or orbitals brings, so the crystal may be unstable against one.", "The values with spin–orbit coupling rest on a further run, with no atom moved. All the others leave it out.", "The hull is built from a list of measured and predicted phases of these elements, in the same method. Most of those were relaxed by a learned potential and then loosely by DFT, which in a few left the potential's cell as it was.", "In our tests the cohesive energies of 22 transition metals missed by 0.4 eV per atom on average, and a compound carries its elements' errors in proportion.", "The states at the Fermi level are averaged over about 0.1 eV.", "The formation energy is relative to hcp Y (ferromagnetic in r²SCAN, unlike the real metal; the moments lower that metal by about 40 meV per Y atom), fcc Cu and grey Sn.", "The relaxed crystal is itself among the listed phases, one from the Materials Project.", "r²SCAN puts grey tin, the reference for Sn, about 0.1 eV per atom too far below white tin, the metal (against the real difference in Mehl et al., arXiv:2010.07168). So a metal's formation energy can be about 0.1 eV too high for each Sn atom, as our fit to measured intermetallics also finds, with a wide scatter. That changes its energy above the hull only where elemental Sn is a competing phase."], "values": {"formation_energy_eV_per_atom": -0.674, "energy_above_hull_meV_per_atom": 8, "cohesive_energy_eV_per_atom": 4.43, "band_gap_eV": 0.0, "states_at_fermi_level_per_eV_per_atom": 0.12, "unenhanced_sommerfeld_coefficient_mJ_per_K2_per_mol_of_atoms": 0.28, "density_g_per_cm3": 6.98, "volume_Å3_per_atom": 21.51, "magnetic_order": "none", "formation_energy_with_spin_orbit_eV_per_atom": -0.675, "band_gap_with_spin_orbit_eV": 0.0, "states_at_fermi_level_with_spin_orbit_per_eV_per_atom": 0.12, "dimensions_of_bonding": 3, "is_polar": true, "nearest_neighbours_Å": {"Cu–Sn": 2.69, "Y–Cu": 2.91}, "neighbours": {"Y": "6 Cu (3 at 2.91 and 3 at 3.52 Å), 6 Sn (3 at 3.10 and 3 at 3.27 Å) and 2 Y at 3.66 Å", "Cu": "4 Sn (3 at 2.69 and 1 at 2.98 Å) and 6 Y (3 at 2.91 and 3 at 3.52 Å)", "Sn": "4 Cu (3 at 2.69 and 1 at 2.98 Å) and 6 Y (3 at 3.10 and 3 at 3.27 Å)"}, "lowest_mixture_of_other_formulas": [{"formula": "Y3Cu4Sn4", "space_group": "Immm", "share_of_atoms": 0.589, "formation_energy_eV_per_atom": -0.567, "structure_is_from": "the Materials Project"}, {"formula": "Y5Sn4", "space_group": "Pnma", "share_of_atoms": 0.268, "formation_energy_eV_per_atom": -0.891, "structure_is_from": "the Materials Project"}, {"formula": "YCu5", "space_group": "P6/mmm", "share_of_atoms": 0.143, "formation_energy_eV_per_atom": -0.194, "structure_is_from": "the Materials Project"}], "energy_above_that_mixture_meV_per_atom": -74}, "structure": {"cell": {"a": 4.512, "c": 7.319}, "sites": [["Y", "2a", 0, 0, 0], ["Cu", "2b", "1/3", "2/3", 0.1771], ["Sn", "2b", "1/3", "2/3", 0.7697]], "relaxed_in": "r²SCAN", "before_relaxation": {"source": "a calculated one from the Materials Project", "space_group": "P6_3mc", "cell": {"a": 4.513, "c": 7.32}, "sites": [["Y", "2a", 0, 0, 0], ["Cu", "2b", "1/3", "2/3", 0.1775], ["Sn", "2b", "1/3", "2/3", 0.7697]]}}, "notes_on_the_results": {"notes": ["The crystal lies 8 meV per atom above another structure of this formula, one from our own calculations in space group F-43m. That structure has a formation energy of −0.681 eV per atom and 22.4 Å³ per atom, and is listed with 3 atoms in its primitive cell. On its own mesh of k-points, that structure's gap is zero in r²SCAN.", "No lower state came from starting with parallel spins.", "Its electrons could fill whole bands, but these overlap the next by at least 0.80 eV."]}, "run_times": {"relaxation_and_ground_state": ["The learned potential PET-MAD, first guess at the structure, which DFT may not use (6 atoms): 14 s on 4 vCPUs (Intel Xeon).", "r²SCAN single point, 5 runs (6 atoms): from 3 s (320 k-points, light settings) to 14 s (320 k-points, spin-polarised, light settings) on 4 vCPUs, summing to 44 s.", "r²SCAN relaxation (6 atoms, 405 k-points, 5 steps): 11 s on 4 vCPUs (Intel Xeon 6975P-C).", "r²SCAN single point with band energies (6 atoms, 486 k-points, bands at 155 k-points): 15 s on 4 vCPUs (Intel Xeon 6975P-C).", "r²SCAN single point with density of states (6 atoms, 196 k-points, 1,568-point k-mesh for the density of states): 15 s on 4 vCPUs (Intel Xeon).", "r²SCAN+SOC single point with density of states (6 atoms, 196 k-points, 1,568-point k-mesh for the density of states): 44 s on 16 vCPUs (Intel Xeon).", "Together these used 18 vCPU-minutes."]}}